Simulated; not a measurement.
{"formula": "CuV2S4", "space_group": "Fd-3m", "property": "sound speeds, the Debye temperature, and rough estimates of the thermal conductivity", "method": {"name": "Christoffel's equation for sound, starting from the crystal as relaxed in vdW-DF3-opt2", "program": "VASP 6.6.1", "run_in": "vdW-DF3-opt2", "by_quantity": ["Debye temperature, longitudinal speed of sound, transverse speed of sound: vdW-DF3-opt2, from the elastic constants"], "in_general": "The elastic constants, from strained cells in the ground state's own method, give the speeds and the Debye temperature. Cahill's model gives the conductivity of a glass, and Slack's formula a rough one for the crystal, with no scattering calculated and the anharmonicity guessed from Poisson's ratio. In our test on 51 measured crystals, with r²SCAN's elastic constants, Slack's was typically off by a factor of 2.6, either way. The ground state's own program gives the stresses. Our own scripts fit the elastic constants to them, and apply the published formulas.", "caveats": ["The ground state's runs didn't search the filling of the open d or f shell, so a state of lower energy, perhaps with a gap, may have been missed."]}, "values": {"longitudinal_sound_speed_of_a_polycrystal_in_km/s": 5.84, "shear_sound_speed_of_a_polycrystal_in_km/s": 2.84, "Debye_mean_of_the_sound_speeds_in_km/s": 3.19, "highest_sound_speed_in_any_direction_in_km/s": 5.85, "lowest_sound_speed_in_any_direction_in_km/s": 2.83, "acoustic_impedance_of_a_polycrystal_in_MRayl": 24.5, "Debye_temperature_from_the_elastic_constants_in_K": 372, "least_lattice_thermal_conductivity_at_300_K_by_Cahill's_model_in_W/(m_K)": 0.87, "lattice_thermal_conductivity_at_300_K_by_Slack's_formula_in_W/(m_K)": null}, "structure": {"origin_choice": 2, "cell": {"a": 9.759}, "sites": [["Cu", "8a", 0.125, 0.125, 0.125], ["V", "16d", 0.5, 0.5, 0.5], ["S", "32e", 0.2557, 0.2557, 0.2557]], "relaxed_in": "vdW-DF3-opt2", "starting_structure": "a calculated one from the Materials Project"}, "notes_on_the_results": {"notes": ["Sound, from the elastic constants by VASP's vdW-DF3-opt2: in a polycrystal 5.84 km/s lengthwise and 2.84 in shear, from a bulk modulus of 98.2 GPa, a shear modulus of 33.8 GPa and a density of 4.20 g/cm³. Its acoustic impedance is 24.5 MRayl.", "The three waves' speeds in km/s are 5.85, 2.83 and 2.83 along a. Over all directions they range from 2.83 to 5.85.", "Debye temperature: 372 K, from a mean speed of 3.19 km/s, which is over the single crystal's directions and weights the slowest waves most.", "Cahill's model gives 0.87 W/(m K) at 300 K for the conductivity that its lattice would have as a glass, which is roughly the least that it could have.", "In vdW-DF3-opt2 it is a metal, whose electrons carry and scatter heat, so Slack's estimate is left out."]}, "run_times": {"this_calculation": ["The learned potential PET-OMat, finite-difference Hessian to precondition DFT's relaxation, 5 runs (14 atoms): 10 to 15 s each on 4 vCPUs (Intel Xeon), summing to 61 s.", "VASP, vdW-DF3-opt2 relaxation in a fixed cell for the elastic constants, 5 runs (14 atoms, 9×9×9 k-mesh, spin-polarised): from 12 min (2 steps) to 99 min (3 steps) on 16 vCPUs, summing to 5.5 h.", "Together these used 88 vCPU-hours."]}}